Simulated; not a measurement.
{"what": "Decomposition of CH3N(CH3)CH2CHCH2 in the gas", "formula": "C5H11N", "about": "The first step by which one uncharged molecule falls into two, in the gas, which competes with atomic layer deposition. Routes of several steps, chains of radicals, reactions between molecules and those on surfaces weren't searched, and any of them can be far faster. The molecule is a precursor, a co-reactant or a possible by-product of a cycle that deposits a conductor, and may never have been made. Formulas show which atoms are joined, and no multiple bonds.", "method": {"program": "The DFT code, in Gaussian basis sets, with all electrons and scalar relativity (X2C), but for the values that are marked as in plane waves.", "search": "The learned potential OrbMol-v2 searched each species' shapes, conformers and spins. It also ranked the breaking of every bond outside a ring, and the usual eliminations, in which an atom or group moves through a ring of up to six to another that then leaves. It sought the saddles of up to six with low products. DFT followed the loss of each ligand from a metal, and what the potential found likeliest of the rest. Retro-ene steps, those that break two bonds of a ring, and most within one alkyl group weren't searched.", "structures": "The lowest few forms of each low spin, and the saddles, were relaxed in PBE0-D3(BJ), which also gave the harmonic vibrations. That used x2c-TZVPPall on C and H, and the energies' basis on other atoms.", "energies": "Single points on those structures, each with a search for lower electronic states, in x2c-TZVPPall (quadruple zeta from K on) with added diffuse functions, and with no counterpoise correction. Open shells are unrestricted, and so is a singlet where that lowers it. Each species has the spin that is lowest in ωB97M-V, which is the main method, and a saddle has the molecule's. ωB97M(2) is a double hybrid, which can fail badly for a partly filled d shell.", "CCSD(T)": "On restricted Hartree–Fock orbitals, in x2c-TZVPPall, plus MP2's change on going to x2c-QZVPPall with added diffuse functions. Hf to Hg instead have cc-pwCVTZ-PP and cc-pwCVQZ-PP, with core potentials. The valence is correlated, with any shells just under it. It isn't extrapolated to a complete basis.", "plane_waves": "Four functionals that are used on metals' surfaces are shown for comparison, and enter no rate. They are PAW single points on the same structures and spins, with 10 Å or more between periodic images, and cutoffs centred on 510 or 570 eV. RPBE has no dispersion, and optB88-vdW is close kin to rev-vdW-DF2, so their agreement shows little.", "thermal_terms": "An ideal gas of rigid rotors with unscaled harmonic vibrations, in one conformer. The entropy of modes under about 100 cm⁻¹ is damped by Grimme's formula. All the methods share these terms, and the spin–orbit shift.", "charges_and_bond_orders": "Intrinsic charges come from the DFT code's own form of intrinsic atomic orbitals, and bond orders are Wiberg–Mayer indices in similar orbitals.", "rates": "A channel with a saddle has transition-state theory's rate, with no tunnelling. One without is a rough ceiling, as no path was calculated: the equilibrium constant, times the rate at which its products would rejoin at every collision of hard spheres 5 Å across. That ceiling and kT/h cap every channel. A barrier to rejoining, a change of spin or the need to line up can make the real rate lower by powers of ten. Each is then slowed to 100 Pa of N2 by Lindemann and Hinshelwood's formula, with strong collisions and harmonic states. They're forward rates alone, and an error of 10 kJ/mol changes one 8-fold at 300 °C. The shared entropies' error can be tenfold too, and isn't in the spread."}, "check_against_measurements": "On 36 measured main-group bond enthalpies (nearly all to H, halogens or alkyls, and none of them to Ga or In), ωB97M-V is off by a mean of 10 kJ/mol (3.1%), and passes the marks that were set beforehand. Those had too few cases like this molecule's fastest channel to check it. Against 5 measured rates of silanes' and aluminium alkyls' eliminations at high pressure, the rates were off by a mean factor of 18.1 in ωB97M-V, 19.8 in PBE0-D3(BJ) and 86.0 in r²SCAN-D4. As free-energy barriers, in ωB97M-V, 8 differences between them of over 0.2 eV (0.68 on average) were 29% off, and 100% had the right sign. So ωB97M-V missed our pass mark (tenfold, with differences under 50% off and 85% right in sign). No transition metal's rate was checked, nor the slowing at low pressure.", "searched": {"starts_of_the_molecule": 32, "channels_ranked_by_the_learned_potential": 9, "saddles_sought": 1, "saddles_that_it_found": 0}, "doubts": ["A molecule with a ring or a multiple bond often falls apart fastest by a shift of hydrogen, a retro-ene step or its ring's opening, which the total lacks.", "Some of these results are doubtful; see the notes after them."], "channels": [{"reaction": "CH3N(CH3)CH2CHCH2 → N(CH3)2 + CH2CHCH2", "how": "a covalent bond breaks", "products_less_the_molecule": {"enthalpy_at_298_K_kJ_per_mol": {"ωB97M-V": 267.0, "PBE0-D3(BJ)": 250.0, "r²SCAN-D4": 221.7, "ωB97M(2)": 277.0, "CCSD(T)": 270.5}, "agreement": "They agree on its sign, and span 55 kJ/mol, or 21% of ωB97M-V's.", "the_same_in_plane_waves": {"rev-vdW-DF2": 253.3, "r²SCAN+rVV10": 224.5, "optB88-vdW": 245.2, "RPBE": 203.2}, "PBE0-D3(BJ)_entropy_at_298_K_and_1_bar_J_per_mol_K": 185}, "ceiling_on_the_forward_rate_at_300_°C": {"log10_per_s_in_100_Pa_of_N2": {"ωB97M-V": -4.7, "PBE0-D3(BJ)": -3.2, "r²SCAN-D4": -0.7, "ωB97M(2)": -5.6, "CCSD(T)": -5.0}, "in_ωB97M-V": {"at_high_pressure": {"log10_per_s": -4.7, "Arrhenius_energy_kJ_per_mol": 266, "log10_of_the_prefactor_per_s": 19.6}, "log10_of_the_share_of_10_Pa_of_this_reactant_that_this_step_alone_would_split_at_equilibrium": -5.3}}}, {"reaction": "CH3N(CH3)CH2CHCH2 → CH3N(CH3)CHCHCH2 + H", "how": "a covalent bond breaks", "products_less_the_molecule": {"enthalpy_at_298_K_kJ_per_mol": {"ωB97M-V": 325.4, "PBE0-D3(BJ)": 302.1, "r²SCAN-D4": 294.1, "ωB97M(2)": 331.3, "CCSD(T)": 332.6}, "agreement": "They agree on its sign, and span 39 kJ/mol, or 12% of ωB97M-V's.", "the_same_in_plane_waves": {"rev-vdW-DF2": 307.3, "r²SCAN+rVV10": 294.7, "optB88-vdW": 305.0, "RPBE": 284.1}, "PBE0-D3(BJ)_entropy_at_298_K_and_1_bar_J_per_mol_K": 122}, "ceiling_on_the_forward_rate_at_300_°C": {"log10_per_s_in_100_Pa_of_N2": {"ωB97M-V": -12.5, "PBE0-D3(BJ)": -10.3, "r²SCAN-D4": -9.6, "ωB97M(2)": -13.0, "CCSD(T)": -13.1}, "in_ωB97M-V": {"at_high_pressure": {"log10_per_s": -12.5, "Arrhenius_energy_kJ_per_mol": 330, "log10_of_the_prefactor_per_s": 17.6}, "log10_of_the_share_of_10_Pa_of_this_reactant_that_this_step_alone_would_split_at_equilibrium": -9.5}}}, {"reaction": "CH3N(CH3)CH2CHCH2 → HN(CH3)2 + CH2CCH2", "how": "an elimination", "products_less_the_molecule": {"enthalpy_at_298_K_kJ_per_mol": {"ωB97M-V": 114.5, "PBE0-D3(BJ)": 122.1, "r²SCAN-D4": 110.9, "ωB97M(2)": 122.1, "CCSD(T)": 119.6}, "agreement": "They agree on its sign, and span 11 kJ/mol, or 10% of ωB97M-V's.", "the_same_in_plane_waves": {"rev-vdW-DF2": 109.0, "r²SCAN+rVV10": 114.4, "optB88-vdW": 106.4, "RPBE": 71.5}, "PBE0-D3(BJ)_entropy_at_298_K_and_1_bar_J_per_mol_K": 162}, "saddle": "In 48 tries the learned potential found no saddle that joins these, which doesn't show that there is none. It has no rate."}], "these_channels_together": {"conditions": "10 Pa of the vapour in 100 Pa of N2. In ωB97M-V at 300 °C the fastest is CH3N(CH3)CH2CHCH2 → N(CH3)2 + CH2CHCH2, which has only a ceiling. It's for single molecules, with no oligomer counted.", "fastest_of_them_at_300_°C": "the same in every method", "log10_of_the_ceiling_on_the_forward_rate_per_s": {"100 °C": {"ωB97M-V": -17.7, "PBE0-D3(BJ)": -15.3, "r²SCAN-D4": -11.4, "ωB97M(2)": -19.1, "CCSD(T)": -18.2}, "200 °C": {"ωB97M-V": -9.8, "PBE0-D3(BJ)": -8.0, "r²SCAN-D4": -4.9, "ωB97M(2)": -11.0, "CCSD(T)": -10.2}, "300 °C": {"ωB97M-V": -4.7, "PBE0-D3(BJ)": -3.2, "r²SCAN-D4": -0.7, "ωB97M(2)": -5.6, "CCSD(T)": -5.0}, "400 °C": {"ωB97M-V": -1.1, "PBE0-D3(BJ)": 0.2, "r²SCAN-D4": 2.0, "ωB97M(2)": -1.9, "CCSD(T)": -1.4}}, "spread_across_methods_in_powers_of_ten": {"100 °C": 7.7, "200 °C": 6.1, "300 °C": 4.9, "400 °C": 3.9}, "°C_at_which_the_ceiling_on_the_forward_rate_reaches_0.01_per_s": {"ωB97M-V": 370, "PBE0-D3(BJ)": 330, "r²SCAN-D4": 265, "ωB97M(2)": 395, "CCSD(T)": 380}, "°C_at_which_CH3N(CH3)CH2CHCH2 → N(CH3)2 + CH2CHCH2_alone_would_split_1%_of_10_Pa_of_its_reactant_at_equilibrium": {"ωB97M-V": 510, "PBE0-D3(BJ)": 460, "r²SCAN-D4": 380, "ωB97M(2)": 540, "CCSD(T)": 520}}, "species": [{"species": "CH3N(CH3)CH2CHCH2", "spin_in_ωB97M-V": "singlet", "in_PBE0-D3(BJ)": {"bond_lengths_Å": {"C–H": [1.08, 1.09, 1.1, 1.11], "C–C": [1.32, 1.49], "C–N": [1.44, 1.45]}, "dipole_moment_D": 0.52, "highest_filled_level_eV": -6.29, "orbital_gap_eV": 6.16, "zero_point_energy_kJ_per_mol": 403.8, "entropy_at_298_K_J_per_mol_K": 352, "atoms_Å": "C 0.000 0.000 0.000; H 0.914 -0.580 0.083; H -0.732 -0.118 0.790; C -0.204 0.820 -1.020; H -1.131 1.382 -1.090; C 0.775 1.063 -2.121; H 1.125 2.099 -2.055; H 1.661 0.416 -1.980; N 0.184 0.893 -3.434; C 1.057 1.392 -4.469; H 1.279 2.446 -4.294; H 2.015 0.843 -4.521; H 0.567 1.304 -5.440; C -0.183 -0.482 -3.684; H -0.689 -0.558 -4.647; H -0.863 -0.835 -2.909; H 0.693 -1.155 -3.701"}}, {"species": "CH2CHCH2", "spin_in_ωB97M-V": "doublet", "in_PBE0-D3(BJ)": {"bond_lengths_Å": {"C–H": [1.08, 1.09], "C–C": [1.38]}, "atoms_Å": "C 0.000 0.000 0.000; H -0.491 -0.915 0.302; H 0.839 0.341 0.595; C -0.421 0.713 -1.101; H -1.267 0.323 -1.661; C 0.154 1.884 -1.545; H -0.220 2.401 -2.418; H 1.000 2.319 -1.027"}}, {"species": "N(CH3)2", "spin_in_ωB97M-V": "doublet", "in_PBE0-D3(BJ)": {"bond_lengths_Å": {"C–H": [1.09, 1.1], "C–N": [1.43]}, "atoms_Å": "C 0.000 0.000 0.000; H 0.303 0.885 -0.580; H 0.842 -0.690 0.051; H -0.813 -0.475 -0.570; N -0.434 0.366 1.310; C -1.540 1.269 1.267; H -2.394 0.826 0.733; H -1.858 1.538 2.274; H -1.280 2.189 0.720"}}, {"species": "CH3N(CH3)CHCHCH2", "spin_in_ωB97M-V": "doublet", "in_PBE0-D3(BJ)": {"bond_lengths_Å": {"C–H": [1.08, 1.09, 1.1], "C–C": [1.38, 1.39], "C–N": [1.37, 1.44]}, "atoms_Å": "C 0.000 0.000 0.000; H -1.052 -0.021 0.245; H 0.706 0.019 0.821; C 0.424 0.015 -1.310; H -0.337 -0.012 -2.083; C 1.751 0.068 -1.703; H 2.527 0.135 -0.948; N 2.222 -0.018 -2.987; C 1.291 -0.016 -4.081; H 0.530 -0.782 -3.930; H 1.824 -0.243 -5.004; H 0.784 0.953 -4.203; C 3.511 0.561 -3.264; H 3.458 1.647 -3.431; H 4.181 0.380 -2.423; H 3.944 0.098 -4.152"}}, {"species": "H", "spin_in_ωB97M-V": "doublet"}, {"species": "CH2CCH2", "spin_in_ωB97M-V": "singlet", "in_PBE0-D3(BJ)": {"bond_lengths_Å": {"C–H": [1.08], "C–C": [1.3]}, "atoms_Å": "C 0.000 0.000 0.000; H -0.101 0.753 0.773; H -0.840 -0.154 -0.668; C 1.090 -0.696 -0.121; C 2.181 -1.391 -0.241; H 2.994 -1.053 -0.872; H 2.307 -2.331 0.285"}}, {"species": "HN(CH3)2", "spin_in_ωB97M-V": "singlet", "in_PBE0-D3(BJ)": {"bond_lengths_Å": {"C–H": [1.09, 1.1], "C–N": [1.45], "N–H": [1.01]}, "atoms_Å": "C 0.000 0.000 0.000; H -0.868 -0.658 0.091; H -0.229 0.743 -0.765; H 0.844 -0.614 -0.354; N 0.241 0.653 1.266; H 0.952 1.363 1.157; C 0.626 -0.271 2.308; H 1.496 -0.897 2.051; H -0.209 -0.944 2.522; H 0.853 0.274 3.225"}}], "relaxed_again_in_plane_waves": {"method": "From the same search, relaxed in rev-vdW-DF2 with the spin held, and with vibrations by finite differences. Its entropy is harmonic, at 1 bar, with softer modes raised to 50 cm⁻¹.", "species": [{"species": "CH3N(CH3)CH2CHCH2", "in_rev-vdW-DF2": {"spin": "singlet", "entropy_at_298_K_J_per_mol_K": 351, "wavenumbers_cm⁻¹_(imaginary_as_negative)": "88 106 225 253 270 362 382 427 455 621 842 908 913 951 997 1025 1033 1083 1105 1155 1170 1252 1257 1274 1332 1390 1405 1419 1428 1430 1443 1445 1459 1656 2787 2801 2813 2930 2970 2979 3016 3028 3040 3046 3128"}}]}, "notes_on_the_results": {"doubts": ["The total lacks CH3N(CH3)CH2CHCH2 → HN(CH3)2 + CH2CCH2, which has no rate but may be faster.", "The DFT code warned of CH2CHCH2 in CCSD(T) (reference not lowest), so that method's value is less sure."]}, "run_times": ["search over shapes, conformers and spins, with the learned potential OrbMol-v2, 6 runs (7 to 17 atoms): 13 to 47 s each on 4 vCPUs (AMD EPYC).", "rev-vdW-DF2 relaxations and vibrations in plane waves, in the DFT code (17 atoms): 1,197 s on 8 vCPUs (AMD EPYC).", "single points in four functionals in plane waves, in the DFT code, 8 runs (1 to 17 atoms): 61 to 264 s each on 8 vCPUs (AMD EPYC).", "PBE0-D3(BJ) relaxations and vibrations, in the DFT code (17 atoms): 58 s on 8 vCPUs (AMD EPYC).", "single points in four functionals, with PBE0's charges and bond orders, in the DFT code (17 atoms): 35 s on 8 vCPUs (AMD EPYC).", "survey of the ways to fall apart, with the learned potential OrbMol-v2 (17 atoms): 88 s on 4 vCPUs (AMD EPYC).", "CCSD(T) in a triple-zeta basis, and MP2 in a quadruple-zeta one, in the DFT code, 2 runs (16 to 17 atoms): 51 to 376 s each on 16 vCPUs (AMD EPYC).", "PBE0-D3(BJ) relaxations and vibrations, in the DFT code, 6 runs (1 to 16 atoms): 3 to 125 s each on 4 vCPUs (AMD EPYC).", "single points in four functionals, with PBE0's charges and bond orders, in the DFT code, 6 runs (1 to 16 atoms): 4 to 91 s each on 4 vCPUs (AMD EPYC).", "CCSD(T) in a triple-zeta basis, and MP2 in a quadruple-zeta one, in the DFT code, 4 runs (8 to 10 atoms): 8 to 25 s each on 8 vCPUs (AMD EPYC).", "CCSD(T) in a triple-zeta basis, and MP2 in a quadruple-zeta one, in the DFT code, 2 runs (1 to 7 atoms): 2 to 6 s each on 4 vCPUs (AMD EPYC).", "search for a saddle point, with the learned potential OrbMol-v2 (17 atoms): 428 s on 4 vCPUs (AMD EPYC)."]}